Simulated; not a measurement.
{"material": "amorphous SiO₂/largely crystalline HfO₂ with an oxide layer of 50% In and 50% Na", "family": "dipole layers between amorphous silica and largely crystalline hafnia", "design": {"dopant": "Na", "codopant": "In", "share": 50}, "added_cations_1e14_per_cm2": {"In": 3.63, "Na": 3.63}, "method": "Learned potentials made this structure. NEP89 quenched the two films, and PET-MAD relaxed them, and then, with every mass set to 25 u, melted the middle of the stack at 5000 K, held it at 3200 K for 4.5 ps, cooled it to 1400 K in 9 ps and then to 100 K, and relaxed it. r²SCAN at 500 eV (PAW, Γ point, dipole correction) then relaxed it for up to 12 steps, towards 0.12 eV/Å. Atoms tagged 0 stayed where the potentials put them, and those tagged 2 moved as one body. The undoped stacks' and crystalline oxides' values were calculated beforehand in the DFT code, with the same PAW files. A threshold shift is the vacuum step of a blank, which is the same stack with a layer of HfO₂, less this stack's.", "check_against_measurements": "This method missed its check: for six elements, differences between mean shifts were 0.32 V off, where 0.25 was allowed and predicting no change gives 0.44. That supports a large change's direction, and not its size. The other quantities are unchecked. No measured shift was compared for In. No measured shift was compared for Na.", "limits": "There is no silicon channel, gate metal or fixed charge, and the layer was put at the interface by hand. The potentials have no explicit long-range electrostatics. PET-MAD's energies favour large dipoles more than r²SCAN's do, so it probably exaggerates differences between layers. The slab's free faces can set its gap. The melt's height is fixed by an assumed volume for each oxide, which the added thickness mostly repeats.", "note": "This is one small glass. Its step scatters from glass to glass by 0.6 to 1.2 V, depending on the layer, so only the mean of many is a prediction. A state's shares are as the DFT code divides it among the atoms, and another division would give other shares.", "zero_of_the_shifts": "The blank only adds HfO₂ to HfO₂, which should shift nothing, yet its vacuum step lies 0.26 ± 0.05 V from that of the stack with no layer, for an unknown cause. So the zero of these shifts is unsure by about that much, and those from the blank were mostly more negative than the measured ones.", "threshold_shift_of_all_cells_V": {"mean": -0.918, "standard_error": 0.085, "cells": 128, "mean_from_the_stack_with_no_layer": -0.653}, "r2SCAN": {"vacuum_step_hafnia_less_silica_eV": -0.743, "slab_gap_eV": 2.612, "highest_filled_state_shares": {"Si": 0.0, "O": 0.95, "Hf": 0.0, "Na": 0.01, "In": 0.04}, "lowest_empty_state_shares": {"Si": 0.04, "O": 0.53, "Hf": 0.07, "Na": 0.02, "In": 0.34}, "threshold_shift_V": -0.676, "largest_force_left_eV_per_angstrom": 0.118, "dopants": {"In": {"effective_coordination_number": 4.97, "oxygen_bond_angstrom": 2.157, "share_of_its_oxygens_on_Si": 0.38, "share_of_its_oxygens_on_Hf": 0.62}, "Na": {"effective_coordination_number": 4.09, "oxygen_bond_angstrom": 2.366, "share_of_its_oxygens_on_Si": 0.75, "share_of_its_oxygens_on_Hf": 0.25}}, "Si_O_Si_bridges": 43, "oxygens_on_one_Si": 10, "O_O_bonds": 0}, "structure_from_the_learned_potentials": {"cell_angstrom": [10.5, 10.5, 28.0], "elements": "Si O O Si Si Si Si O O Si Si O Si O O O O O O Si O O Si O O O O Si O Si O Si O O O O O O Si O O O Si O Si O Si Si O Si O Si Si O O Si O O O O O O O Si O Si O O O O O O O O O Hf Hf Hf O O O Hf O Hf O Hf O Hf Hf Hf O O O Hf O O Hf Hf O O Hf Hf O O O Hf O O Hf O O Hf O O O O O Hf Hf O O Hf O O Hf O O Hf Hf O O O O O O O O O O O Hf O O O O O O O Na In O O In Na O In In O Na Na", "tags": "0001100000110101011101100110010111110111010011111000110111100100101010101212122222122221221121121121212111221112112121221122122221112112112111221111111111111111", "positions_angstrom": [[0.76, 0.581, 5.781], [4.452, 4.374, 7.947], [8.65, 3.185, 6.67], [6.796, 4.15, 11.724], [9.45, 5.168, 10.3], [4.683, 7.5, 6.481], [5.706, 1.906, 5.874], [0.191, 9.733, 6.488], [2.17, 0.05, 5.129], [8.631, 1.666, 6.081], [4.895, 3.306, 15.587], [4.403, 6.404, 9.863], [9.533, 9.768, 7.631], [1.663, 1.405, 13.573], [4.379, 6.017, 5.868], [5.942, 2.072, 15.488], [1.183, 1.844, 6.707], [2.482, 8.312, 10.119], [6.967, 6.727, 9.08], [9.523, 9.066, 13.392], [5.341, 3.475, 5.609], [5.731, 10.147, 9.215], [5.9, 6.68, 10.333], [3.704, 10.429, 7.384], [3.813, 7.754, 7.837], [6.508, 10.387, 11.914], [0.058, 4.871, 11.469], [9.352, 4.511, 7.274], [2.787, 3.875, 5.97], [0.103, 4.298, 13.007], [4.206, 8.718, 5.49], [0.06, 1.478, 13.962], [10.259, 9.472, 9.139], [9.899, 5.241, 14.125], [4.423, 10.389, 13.599], [8.054, 8.358, 13.683], [7.197, 1.58, 5.331], [8.034, 9.151, 10.152], [3.121, 4.516, 8.946], [5.842, 8.163, 11.004], [8.646, 0.603, 7.324], [6.923, 3.666, 13.201], [1.56, 3.396, 6.918], [2.054, 3.38, 8.463], [3.153, 7.229, 9.217], [5.35, 4.875, 15.579], [9.491, 8.477, 10.31], [4.311, 2.674, 10.763], [9.508, 6.838, 10.062], [7.62, 7.162, 7.629], [9.89, 1.242, 5.088], [4.726, 0.668, 8.414], [6.529, 9.592, 10.551], [3.669, 2.284, 12.199], [8.622, 8.436, 7.626], [2.657, 2.697, 13.399], [8.162, 4.413, 10.881], [3.979, 1.489, 9.633], [6.141, 5.631, 11.503], [9.582, 4.357, 8.87], [0.354, 4.46, 6.639], [10.048, 8.715, 11.84], [4.675, 0.869, 5.154], [4.265, 4.461, 6.323], [9.708, 0.18, 13.477], [3.661, 10.243, 5.759], [2.265, 5.892, 8.832], [8.454, 5.859, 7.045], [5.882, 2.996, 10.886], [5.608, 1.663, 7.491], [9.943, 2.79, 13.186], [6.298, 7.531, 6.742], [4.902, 5.047, 19.167], [6.582, 1.598, 22.91], [7.662, 1.6, 19.024], [5.144, 1.597, 21.384], [6.218, 1.593, 17.588], [10.4, 5.092, 21.38], [6.256, 10.346, 21.097], [9.027, 5.091, 22.848], [3.731, 6.852, 20.904], [10.394, 1.596, 21.381], [10.254, 10.171, 17.296], [5.142, 8.598, 21.39], [3.729, 10.35, 20.901], [7.73, 10.345, 22.482], [8.989, 3.337, 20.896], [3.535, 6.783, 18.758], [7.732, 6.845, 22.482], [7.733, 3.342, 22.48], [2.337, 8.533, 18.495], [4.784, 10.46, 17.299], [3.771, 8.602, 22.862], [1.0, 5.041, 17.634], [7.355, 10.408, 17.213], [8.982, 6.847, 20.897], [3.387, 10.365, 18.792], [8.827, 10.268, 18.74], [1.33, 8.597, 22.909], [10.198, 5.199, 19.244], [2.48, 6.847, 22.486], [8.718, 3.388, 18.804], [6.265, 3.345, 21.089], [10.124, 1.595, 19.135], [2.217, 0.162, 16.895], [3.39, 3.266, 18.839], [1.016, 3.344, 21.089], [6.588, 5.093, 22.91], [0.763, 1.652, 17.397], [7.273, 3.41, 17.297], [7.717, 6.573, 16.777], [2.481, 3.344, 22.483], [5.062, 6.893, 17.401], [2.539, 8.453, 15.506], [1.009, 6.846, 21.096], [4.814, 8.668, 19.211], [1.007, 10.348, 21.096], [8.94, 6.901, 18.726], [2.477, 10.348, 22.486], [9.023, 8.597, 22.852], [7.673, 5.235, 19.021], [6.077, 8.781, 17.468], [3.772, 1.597, 22.858], [3.738, 3.343, 20.9], [6.259, 5.176, 17.562], [6.257, 6.848, 21.098], [1.336, 5.094, 22.909], [10.394, 8.597, 21.382], [5.149, 5.094, 21.385], [2.339, 5.081, 19.164], [7.627, 8.466, 18.78], [10.093, 8.55, 19.289], [8.979, 10.347, 20.895], [10.382, 8.378, 14.625], [4.875, 1.605, 19.238], [6.583, 8.596, 22.912], [4.653, 3.185, 17.241], [10.381, 6.871, 17.081], [1.33, 1.6, 22.91], [10.042, 3.543, 17.318], [1.095, 8.658, 16.858], [2.025, 3.324, 17.264], [3.776, 5.096, 22.854], [9.023, 1.592, 22.855], [3.499, 4.011, 10.411], [2.288, 1.544, 19.045], [1.719, 4.021, 13.241], [4.457, 7.237, 13.425], [5.947, 1.587, 13.191], [3.704, 10.19, 15.403], [10.47, 1.694, 15.53], [2.566, 6.243, 16.933], [5.839, 8.823, 13.38], [1.908, 10.318, 9.544], [3.581, 2.967, 14.707], [9.009, 6.837, 15.136], [4.08, 6.853, 15.36], [5.57, 8.602, 15.55], [2.682, 8.029, 12.339], [8.212, 3.276, 14.96]]}, "structure_after_r2SCAN": {"cell_angstrom": [10.5, 10.5, 28.0], "elements": "Si O O Si Si Si Si O O Si Si O Si O O O O O O Si O O Si O O O O Si O Si O Si O O O O O O Si O O O Si O Si O Si Si O Si O Si Si O O Si O O O O O O O Si O Si O O O O O O O O O Hf Hf Hf O O O Hf O Hf O Hf O Hf Hf Hf O O O Hf O O Hf Hf O O Hf Hf O O O Hf O O Hf O O Hf O O O O O Hf Hf O O Hf O O Hf O O Hf Hf O O O O O O O O O O O Hf O O O O O O O Na In O O In Na O In In O Na Na", "tags": "0001100000110101011101100110010111110111010011111000110111100100101010101212122222122221221121121121212111221112112121221122122221112112112111221111111111111111", "positions_angstrom": [[0.76, 0.581, 5.781], [4.452, 4.374, 7.947], [8.65, 3.185, 6.67], [6.846, 4.159, 11.667], [9.509, 5.216, 10.259], [4.683, 7.5, 6.481], [5.706, 1.906, 5.874], [0.191, 9.733, 6.488], [2.17, 0.05, 5.129], [8.631, 1.666, 6.081], [4.908, 3.283, 15.355], [4.4, 6.441, 9.871], [9.533, 9.768, 7.631], [1.656, 1.382, 13.279], [4.379, 6.017, 5.868], [5.922, 2.021, 15.26], [1.183, 1.844, 6.707], [2.488, 8.382, 10.088], [6.974, 6.707, 9.067], [9.548, 9.112, 13.243], [5.341, 3.475, 5.609], [5.755, 10.15, 9.177], [5.903, 6.688, 10.31], [3.704, 10.429, 7.384], [3.813, 7.754, 7.837], [6.636, 10.401, 11.841], [0.198, 4.958, 11.341], [9.352, 4.511, 7.274], [2.787, 3.875, 5.97], [0.191, 4.334, 12.848], [4.206, 8.718, 5.49], [0.06, 1.516, 13.687], [10.306, 9.5, 9.095], [9.994, 5.26, 13.98], [4.336, 10.276, 13.265], [8.114, 8.333, 13.501], [7.197, 1.58, 5.331], [8.091, 9.156, 10.076], [3.113, 4.534, 8.934], [5.905, 8.187, 10.942], [8.646, 0.603, 7.324], [6.923, 3.619, 13.126], [1.56, 3.396, 6.918], [2.054, 3.38, 8.463], [3.148, 7.258, 9.226], [5.33, 4.852, 15.303], [9.55, 8.489, 10.236], [4.379, 2.716, 10.689], [9.542, 6.865, 9.965], [7.62, 7.162, 7.629], [9.89, 1.242, 5.088], [4.726, 0.668, 8.414], [6.599, 9.61, 10.482], [3.791, 2.307, 12.134], [8.622, 8.436, 7.626], [2.68, 2.666, 13.251], [8.265, 4.482, 10.95], [3.995, 1.507, 9.61], [6.179, 5.629, 11.458], [9.582, 4.357, 8.87], [0.354, 4.46, 6.639], [10.139, 8.718, 11.742], [4.675, 0.869, 5.154], [4.265, 4.461, 6.323], [9.67, 0.233, 13.246], [3.661, 10.243, 5.759], [2.267, 5.912, 8.835], [8.454, 5.859, 7.045], [5.954, 3.043, 10.754], [5.608, 1.663, 7.491], [9.989, 2.839, 12.905], [6.298, 7.531, 6.742], [4.886, 5.077, 18.876], [6.57, 1.624, 22.611], [7.665, 1.625, 18.755], [5.132, 1.623, 21.085], [6.216, 1.598, 17.346], [10.387, 5.119, 21.081], [6.244, 10.372, 20.798], [9.014, 5.118, 22.549], [3.718, 6.879, 20.606], [10.382, 1.623, 21.082], [10.254, 10.224, 17.014], [5.129, 8.625, 21.091], [3.716, 10.376, 20.602], [7.717, 10.372, 22.183], [8.976, 3.363, 20.598], [3.513, 6.807, 18.462], [7.72, 6.871, 22.183], [7.72, 3.368, 22.181], [2.338, 8.548, 18.162], [4.775, 10.467, 17.024], [3.758, 8.628, 22.563], [0.991, 5.064, 17.332], [7.353, 10.422, 16.951], [8.97, 6.873, 20.598], [3.37, 10.371, 18.504], [8.827, 10.292, 18.452], [1.318, 8.624, 22.61], [10.186, 5.219, 18.942], [2.467, 6.873, 22.187], [8.712, 3.421, 18.512], [6.253, 3.372, 20.79], [10.124, 1.637, 18.847], [2.208, 0.197, 16.573], [3.372, 3.294, 18.557], [1.003, 3.371, 20.79], [6.575, 5.119, 22.611], [0.766, 1.682, 17.122], [7.267, 3.426, 17.02], [7.695, 6.619, 16.525], [2.469, 3.371, 22.184], [5.042, 6.913, 17.101], [2.55, 8.489, 15.187], [0.996, 6.873, 20.797], [4.806, 8.682, 18.924], [0.994, 10.374, 20.796], [8.934, 6.927, 18.447], [2.465, 10.374, 22.187], [9.01, 8.623, 22.553], [7.655, 5.259, 18.74], [6.084, 8.784, 17.207], [3.76, 1.624, 22.559], [3.725, 3.37, 20.602], [6.249, 5.196, 17.285], [6.245, 6.874, 20.799], [1.323, 5.12, 22.61], [10.381, 8.624, 21.083], [5.136, 5.12, 21.086], [2.317, 5.119, 18.871], [7.623, 8.488, 18.515], [10.09, 8.574, 18.987], [8.966, 10.374, 20.596], [10.402, 8.488, 14.506], [4.861, 1.616, 18.962], [6.57, 8.622, 22.613], [4.676, 3.202, 17.004], [10.372, 6.9, 16.79], [1.317, 1.626, 22.612], [10.026, 3.574, 17.016], [1.08, 8.716, 16.504], [2.022, 3.352, 16.988], [3.764, 5.122, 22.555], [9.01, 1.618, 22.556], [3.528, 4.036, 10.389], [2.282, 1.556, 18.744], [1.789, 4.017, 13.121], [4.488, 7.199, 13.183], [5.952, 1.544, 13.045], [3.739, 10.227, 15.131], [10.474, 1.759, 15.246], [2.566, 6.236, 16.617], [5.862, 8.784, 13.189], [1.91, 10.402, 9.493], [3.53, 2.836, 14.618], [9.042, 6.852, 14.928], [4.039, 6.829, 15.086], [5.595, 8.649, 15.286], [2.79, 8.473, 12.355], [8.317, 3.25, 14.825]]}, "run_times": ["melt and quench of 2 cells with the learned potential PET-MAD, 64 runs (160 atoms): 1,886 to 6,805 s each on 4 vCPUs (AMD EPYC, Intel Xeon).", "r²SCAN relaxation, 128 runs (160 atoms): 115 to 591 s each on 16 vCPUs (AMD EPYC, Intel Xeon).", "HSE06 single point, 4 runs (160 atoms): 429 to 851 s each on 16 vCPUs (AMD EPYC, Intel Xeon)."]}